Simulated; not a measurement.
{"step": "TiCl4* + H* → TiCl3* + HCl*", "face": "γ-TiAl(110)", "about": "Part of a network of reactions for the thermal atomic layer deposition of TiAl on itself. The slab was cut from the crystal at rev-vdW-DF2's lattice (a = 2.808, c = 4.064 Å), and is 8.4 Å thick, with its lowest 57% of atoms held and Al outermost. Its indices are those of the usual four-atom cell, whose a is √2 times that one. In rev-vdW-DF2 it had the lowest surface energy, by only 1 to 3%, of 8 endings of 5 low-index faces that aren't polar, each in its smallest cell, at chemical potentials midway between those of the film's equilibria with its two neighbouring solids. In rev-vdW-DF2's tests of this slab with Cl, CO and an adatom, a finer k-mesh than the energies' moved an energy of adsorption by up to 0.02 eV (1.3%), a wider cell (where the site was the same) by 0.02 eV (1.4%), and more held layers by 0.09 eV (6.0%), where the percentages are of those energies' mean size. The film is taken to be this form of the crystal, though it may grow in another, or be amorphous. The clean slab has no moment in rev-vdW-DF2, but r²SCAN+rVV10 has a magnetic state that is 5 meV an atom lower, which isn't used.", "method": "Plane-wave PAW DFT in our DFT code. rev-vdW-DF2 made the structures and vibrations, from starts that learned potentials proposed, and r²SCAN+rVV10, optB88-vdW and RPBE are single points on those structures. optB88-vdW is close kin to rev-vdW-DF2, so their agreement shows little, and RPBE has no dispersion, so it binds large fragments too weakly. A star marks what is adsorbed. Each fragment is alone in its cell on a clean face, where a film that grows is crowded and rough. Energies are electronic, with no zero-point energy unless they say so. The slab is Al48Ti36, with its lowest 48 atoms held, in a cell of 1.37 nm² by 25 Å, with a dipole correction. Its k-mesh is 2×2 shifted for structures and 3×3 for energies, which are extrapolated from a Gaussian smearing of 0.2 eV. Each energy had a search for lower electronic states. rev-vdW-DF2's also tested for a magnet, and the other methods have spin only where it found one. Wavenumbers are with the slab held still, so by the reduced mass the stretch of a bond to one of its atoms is too low, by up to about half where that atom is much the lighter. Reactants and products are each at their lowest found, and apart, from runs that aren't among those timed here. For a metal complex that any cycle doses, a whole silane, H2, O2, O3 and N2O, that is only among the forms in which it lands from the gas. Atoms count as bonded within 1.22 times the sum of their covalent radii plus 0.1 Å, and hollows of different stacking aren't told apart.", "search": "The learned potential PET-MAD began 18 scans and 40 guesses with the bonds half made, and refined the lowest, which it also tried at 24 other places. Another learned potential climbed from 32 copies of the lowest tops. DFT tried 3 of the lowest paths, and a lower one may exist. Moves between sites and conformers are taken to be faster than the step. One calculator jumped between all these structures, which is the likely cause of any warning on its trajectory's energy.", "known_errors": ["Against 15 barriers of small molecules on Ru, Rh, Ir and NiAl, derived from measurements (three are those of functionals that match molecular beams, one of them RPBE), the mean absolute error was 0.41 eV (46% of the mean size) in rev-vdW-DF2, 0.50 (55%) in r²SCAN+rVV10, 0.35 (39%) in optB88-vdW and 0.16 (18%) in RPBE. On average rev-vdW-DF2 put the 7 from the gas 0.56 eV (77%) too low, the 5 splittings on the surface 0.29 eV (31%) too low and the 3 recombinations 0.28 eV (22%) too high. In rev-vdW-DF2, 29 differences between them of over 0.2 eV (0.87 on average) were 58% off, and 86% had the right sign. So rev-vdW-DF2 missed our pass mark (0.2 eV and 25%, with differences under 50% off and 85% right in sign). RPBE met it. Trends between faces are barely tested. No measured case had a halogen, a precursor or a large ligand, or was on Mo or a silicide.", "In all 26 whole reactions that were checked against tabulated enthalpies (of metal halides, carbonyls and RuO₄), all four methods put the way from the gaseous precursor to the film too far uphill, by a mean 1.6 to 1.9 eV a molecule (47% to 57% of the mean size). Their spread doesn't show this error, and how it's shared among the steps is unknown.", "A random 162 steps were searched again on PET-MAD alone, about three times as hard and from another seed. In rev-vdW-DF2 its top was over 0.1 eV lower (about 14% of a typical barrier) in 24, and that much higher in 11. Only 10 of the lower ones were converged saddles that lead to the products, and those were at most 0.5 eV lower.", "As a test of the program alone, VASP made r²SCAN+rVV10 single points on the same structures for 1099 steps of smaller fragments without spin. Its barriers differed from our DFT code's by a mean 0.004 eV (0.6% of their mean size), and by at most 0.03."], "outcome": "The top is a saddle that was converged on DFT's forces, with a negative curvature along its mode. DFT relaxations from its two sides gave the structures before and after it. Those could stop at 0.05 eV/Å, so either may be a shelf and no true minimum.", "top_above_the_reactants_eV": {"rev-vdW-DF2": 2.27, "r²SCAN+rVV10": 2.45, "optB88-vdW": 2.32, "RPBE": 2.06, "range": "0.39 eV, 17% of their mean size (0.18 eV without RPBE)"}, "reaction_energy_eV": {"rev-vdW-DF2": 2.12, "r²SCAN+rVV10": 2.31, "optB88-vdW": 2.16, "RPBE": 1.73, "range": "0.58 eV, 28% of their mean size (0.19 eV without RPBE)", "signs": "agree"}, "rates": {"about": "By transition-state theory, at kT/h over the highest in free energy of the top and the two sides, with no tunnelling, diffusion or count of equivalent paths. Where two fragments meet, a constant is per site, and is to be multiplied by both coverages. The adsorbate's atoms vibrate harmonically on a rigid slab, with imaginary modes and those under 50 cm⁻¹ raised to that, which understates the entropy of what is loosely bound.", "°C": [200, 300, 400], "forward": {"rev-vdW-DF2_zero_point_change_to_the_top_eV": -0.11, "rev-vdW-DF2_prefactor_over_the_top_at_300_°C_per_s": "8.8e+13", "log10_rate_constant_per_s": {"rev-vdW-DF2": [-9.2, -5.0, -2.1], "r²SCAN+rVV10": [-11.2, -6.7, -3.5], "optB88-vdW": [-9.8, -5.5, -2.6], "RPBE": [-7.0, -3.3, -0.6], "range": [4.2, 3.4, 2.9], "range_without_RPBE": [2.0, 1.7, 1.4]}}, "backward": {"rev-vdW-DF2_zero_point_change_to_the_top_eV": -0.08, "rev-vdW-DF2_prefactor_over_the_top_at_300_°C_per_s": "4.9e+11", "log10_rate_constant_per_s": {"rev-vdW-DF2": [11.0, 11.1, 11.2], "r²SCAN+rVV10": [11.0, 11.1, 11.2], "optB88-vdW": [10.8, 11.0, 11.1], "RPBE": [8.9, 9.4, 9.8], "range": [2.1, 1.7, 1.4], "range_without_RPBE": [0.2, 0.1, 0.1]}}}, "in_rev-vdW-DF2": {"apart": {"TiCl4*": "Ti to 4 Al and 1 Ti; Cl to 1 Al (×4)", "H*": "H to 1 Al and 2 Ti", "TiCl3*": "Ti to 4 Al and 1 Ti; Cl to 1 Al (×3)", "HCl*": "no bond to the slab"}, "along_the_path": {"before": {"eV_against_the_top_on_the_structures_mesh": -2.3, "parting_Ti1–Cl5_Å": 2.46, "forming_Cl5–H6_Å": 3.6, "bonded": "Ti to 4 Al and 1 Ti; Cl to 1 Al (×4); H to 1 Al and 2 Ti"}, "top": {"eV_against_the_top_on_the_structures_mesh": 0.0, "parting_Ti1–Cl5_Å": 4.07, "forming_Cl5–H6_Å": 1.47, "bonded": "Ti to 4 Al and 1 Ti; Cl to 1 Al (×4)"}, "after": {"eV_against_the_top_on_the_structures_mesh": -0.14, "parting_Ti1–Cl5_Å": 5.11, "forming_Cl5–H6_Å": 1.32, "bonded": "Ti to 4 Al and 1 Ti; Cl to 1 Al (×3)"}}, "at_the_top": {"bonds_to_the_slab_Å": {"Ti1–Ti(s)": [2.67], "Ti1–Al(s)": [2.81, 2.89, 2.93, 3.01], "Cl2–Al(s)": [2.36], "Cl3–Al(s)": [2.5], "Cl4–Al(s)": [2.38], "Cl5–Al(s)": [2.74]}, "own_bonds_Å": {"Ti1–Cl2": 2.43, "Ti1–Cl3": 2.34, "Ti1–Cl4": 2.38, "Cl5–H6": 1.47}, "bader_charge_e": -1.47, "bader_charges_e": {"Ti1": 1.15, "Cl2": -0.76, "Cl3": -0.72, "Cl4": -0.75, "Cl5": -0.49, "H6": 0.1}, "work_function_eV": {"clean": 4.29, "with_it": 4.73}, "d_band_centre_of_the_bonded_atoms_when_clean_eV": 1.13, "moment_of_the_cell_μB": 0.24, "largest_move_of_a_slab_atom_Å": 0.19, "wavenumbers_cm-1": "275i 51 57 65 74 93 107 128 139 157 172 185 274 288 339 346 483 824", "structure_Å": "Ti1 0.00 0.00 1.49; Cl2 -1.64 1.51 2.44; Cl3 -1.14 -1.82 2.41; Cl4 1.77 1.28 2.45; Cl5 3.54 -1.79 2.39; H6 4.23 -1.67 1.09; Ti(s) 0.05 -0.08 -1.18; Al(s) 2.17 -1.50 0.03; Al(s) -2.00 -1.54 0.08; Al(s) 2.24 1.29 0.11; Al(s) -2.05 1.34 0.12"}}, "doubts": ["Some of these results are doubtful; see the notes after them."], "notes_on_the_results": {"doubts": ["TiCl3* has a moment, but r²SCAN+rVV10 would make the whole slab a magnet. So that method ran without spin, and its energy includes rev-vdW-DF2's change with spin, of -0.01 eV.", "TiCl3* has a moment in RPBE that differs from rev-vdW-DF2's by over 2 μB, so that energy may include the slab's own magnetism.", "The top has a moment, but r²SCAN+rVV10 would make the whole slab a magnet. So that method ran without spin, and its energy includes rev-vdW-DF2's change with spin, of -0.00 eV.", "The top has a moment in RPBE that differs from rev-vdW-DF2's by over 2 μB, so that energy may include the slab's own magnetism."]}, "run_times": ["a search for a fragment's poses with the learned potential PET-MAD (89 atoms): 2,151 s on 16 vCPUs (Intel Xeon).", "a search for a step's saddles with the learned potential PET-MAD (90 atoms): 3,485 s on 16 vCPUs (Intel Xeon).", "rev-vdW-DF2 search for a saddle and its ends in our DFT code, with the learned potential PET-MAD choosing the steps, 2 runs (90 atoms): 1,511 to 2,683 s each on 16 vCPUs (Intel Xeon).", "rev-vdW-DF2 relaxation of a slab in our DFT code (84 atoms): 24 s on 16 vCPUs (AMD EPYC).", "rev-vdW-DF2 single point on a slab in our DFT code, with a search for lower electronic states, 4 runs (84 to 90 atoms): 22 to 273 s each on 16 vCPUs (AMD EPYC).", "r²SCAN+rVV10 single point on a slab in our DFT code, with a search for lower electronic states, 2 runs (84 to 90 atoms): 85 to 347 s each on 16 vCPUs (AMD EPYC, Intel Xeon).", "optB88-vdW single point on a slab in our DFT code, with a search for lower electronic states, 2 runs (84 to 90 atoms): 35 to 783 s each on 16 vCPUs (AMD EPYC, Intel Xeon).", "RPBE single point on a slab in our DFT code, with a search for lower electronic states, 2 runs (84 to 90 atoms): 26 to 822 s each on 16 vCPUs (AMD EPYC, Intel Xeon).", "searches for saddles and their ends with a learned potential, and not DFT (90 atoms): 25 s on one shared H100.", "rev-vdW-DF2 force constants of an adsorbate by finite differences in our DFT code (90 atoms): 895 s on 16 vCPUs (AMD EPYC)."]}